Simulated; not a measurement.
{"formula": "TbDyO2Se", "space_group": "P3m1", "property": "effective masses", "method": {"name": "r²SCAN without spin–orbit coupling or phonons, as the bare bands' conductivity masses, averaged over each edge's carriers at 300 K", "program": "Our DFT code and BoltzTraP2 26.3.1", "known_error": "We have no test with 4f electrons in the core, and in our tests against HSE06 with spin–orbit coupling, r²SCAN's mean masses were 8% off for the electrons of 12 semiconductors and 13% off for the holes of nine, which were mostly too light."}, "notes": ["A carrier's mass is the harmonic mean over directions.", "The distance to the next band is the least at one k-point, among the states within 0.1 eV of the edge.", "Real 4f levels, which are left out, can lie within the gap, and then take the place of a band edge.", "The remaining notes are on the crystal's structure and ground state.", "Tb and Dy are calculated as trivalent, with their 4f electrons held in the core, so those moments and levels are left out. Their PAW files are pslibrary's, regenerated with an added f projector that was set by agreement with VASP.", "Tb's filled 4f level can really lie above the anions' bands, and narrow the gap greatly.", "The gap in r²SCAN is usually too narrow, unless a real 4f level lies inside it."], "values": {"electron_mass_mₑ": 0.63, "electron_masses_by_direction_mₑ": {"in the ab plane": 0.57, "along c": 0.79}, "electron_density_of_states_mass_mₑ": 0.99, "effective_density_of_conduction_states_at_300_K_per_cm3": 2.5e+19, "conduction_bottom_at": "K", "distance_to_the_next_conduction_band_eV": 2.26, "hole_mass_mₑ": 0.76, "hole_masses_by_direction_mₑ": {"in the ab plane": 0.54, "along c": 4.1}, "hole_density_of_states_mass_mₑ": 1.9, "effective_density_of_valence_states_at_300_K_per_cm3": 6.8e+19, "valence_top_at": "A", "distance_to_the_next_valence_band_eV": 0.0}, "structure": {"cell": {"a": 3.837, "c": 6.805}, "sites": [["Tb", "1a", 0, 0, 0], ["Dy", "1b", "1/3", "2/3", 0.4181], ["O", "1a", 0, 0, 0.3357], ["O", "1b", "1/3", "2/3", 0.0852], ["Se", "1c", "2/3", "1/3", 0.7082]], "relaxed_in": "r²SCAN", "starting_structure": "a calculated one from the Open Quantum Materials Database"}, "ground_state": {"method": "r²SCAN", "program": "our DFT code", "energy_above_hull_meV_per_atom": 0, "magnetic_order_without_4f_moments": "none"}, "notes_on_the_results": {"notes": ["Two bands meet at the valence top, to within 5 meV."]}, "run_times": {"this_property": ["Our DFT code, r²SCAN single point with band energies, 5 runs (5 atoms, 144 k-points): from 15 s (bands at 245 k-points) to 25 s (bands at 320 k-points) on 4 vCPUs (Intel Xeon), summing to 1.7 min.", "BoltzTraP2, band interpolation and Boltzmann transport (5 atoms, 3 bands, 478 irreducible k-points): 7 s on 4 vCPUs (AMD EPYC).", "Together these used 7.3 vCPU-minutes."]}}